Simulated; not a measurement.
{"material": "amorphous Y₀.₉Si₀.₁O₁.₅₅ on 4H-SiC", "family": "amorphous insulators on GaN and silicon carbide", "design": {"channel": "4H-SiC", "host": "Y", "guest": "Si", "share": 0.1, "nitrogen": 0}, "what": "one periodic stack of amorphous Y₀.₉Si₀.₁O₁.₅₅ and 4H-SiC(0001), with two interfaces", "formula": "Y34C120H24O71Si124", "method": "Quenched from the melt with the learned potential PET-MAD, and partly relaxed in r²SCAN with the channel's inner planes held. The barriers use this stack's line-up, HSE06 edges for the channel, and dielectric-dependent PBE0 edges for the vibrating glass. The channel is two mirrored halves, whose backs are capped with hydrogen and face each other across a gap.", "check_against_measurements": {"summary": "Barriers for holes were compared with 18 photoemission values from three groups, mostly of simple oxides on GaN. A change of insulator within one group's values was 0.63 eV off, against 1.03 eV for predicting no change, but among the metal oxides alone it was hardly better than predicting no change. Barriers for electrons failed the same check (1.6 eV off, no better than no change), and oxynitrides, the interface's own dipole and the other properties are unchecked.", "properties": {"barrier for holes": {"bar": "missed, with an error in a change of 0.63 eV, where 0.5 was allowed and predicting no change gives 1.03", "least_change_taken_as_resolved": "0.65 eV"}}, "failed": {"barrier for electrons": "an error in a change of 1.63 eV, against a bar of 0.50 and 1.60 for predicting no change"}}, "known_limit": "Against 12 measured cases on GaN and SiC, ten of this method's conduction edges were within about 0.8 eV, as often high as low. MgO's was about 3 eV too low, and that of an oxide of Al and Ti 1.5 eV too high. So a change in the barrier for electrons between insulators was no better than predicting none.", "caveats": ["By our own rule, a cell is partly crystallised if its cations' strongest Bragg peak is over half a perfect crystal's. Glassy ones have 0.15 to 0.4 of it, and some lie between.", "The hybrid's gaps of these glasses can miss those of real films by about 2 eV either way. Silica's is 9.9 eV against a measured 8.9 (Afanas'ev and Stesmans, 2000), and MgO's barriers on GaN are 2.3 eV for holes and 0.1 for electrons, against a measured 1.2 and 2.8 (Supardan and colleagues, 2019)."], "quench_ps": 13.8, "partly_crystallised": false, "strongest_bragg_peak_of_the_cations": 0.411, "barriers_ev": {"electrons": 1.259, "holes": 1.626}, "r2scan_gap_at_one_k_point_ev": 1.822, "largest_force_left_ev_angstrom": 0.045, "structure_from_learned_potential": {"lattice_angstrom": [[9.228, 5.328, 0.0], [-9.228, 5.328, 0.0], [0.0, 0.0, 45.898]], "sites_fractional": [["Si", 0.9968, 0.5022, 0.5984], ["Si", 0.1598, 0.8384, 0.5993], ["Si", 0.9937, 0.0001, 0.5983], ["Si", 0.1662, 0.3376, 0.5979], ["Si", 0.3331, 0.6731, 0.5959], ["Si", 0.3319, 0.1703, 0.5958], ["Si", 0.4986, 0.5055, 0.5947], ["Si", 0.6578, 0.8365, 0.597], ["Si", 0.4998, 0.0039, 0.5958], ["Si", 0.6653, 0.3374, 0.5952], ["Si", 0.8281, 0.6696, 0.5986], ["Si", 0.8364, 0.1713, 0.5979], ["C", 0.1635, 0.6711, 0.5848], ["C", 0.3306, 0.0026, 0.5842], ["C", 0.164, 0.1679, 0.5842], ["C", 0.3317, 0.5046, 0.5833], ["C", 0.496, 0.8379, 0.5816], ["C", 0.4981, 0.3365, 0.5823], ["C", 0.6644, 0.6716, 0.5834], ["C", 0.8291, 0.0015, 0.5839], ["C", 0.6673, 0.1709, 0.5838], ["C", 0.8312, 0.5036, 0.5839], ["C", 0.9951, 0.8347, 0.5839], ["C", 0.0005, 0.3378, 0.5835], ["Si", 0.1657, 0.6675, 0.5428], ["Si", 0.3322, 0.9998, 0.5424], ["Si", 0.1657, 0.1665, 0.5425], ["Si", 0.3327, 0.5008, 0.542], ["Si", 0.4994, 0.8341, 0.5414], ["Si", 0.4996, 0.3337, 0.5414], ["Si", 0.6669, 0.668, 0.5422], ["Si", 0.8328, 0.0001, 0.5426], ["Si", 0.6673, 0.1673, 0.5421], ["Si", 0.8334, 0.5009, 0.5424], ["Si", 0.999, 0.8334, 0.5428], ["Si", 0.0001, 0.3341, 0.5425], ["C", 0.1667, 0.5, 0.5286], ["C", 0.3333, 0.8333, 0.5286], ["C", 0.1667, 1.0, 0.5286], ["C", 0.3333, 0.3333, 0.5286], ["C", 0.5, 0.6667, 0.5286], ["C", 0.5, 0.1667, 0.5286], ["C", 0.6667, 0.5, 0.5286], ["C", 0.8333, 0.8333, 0.5286], ["C", 0.6667, 1.0, 0.5286], ["C", 0.8333, 0.3333, 0.5286], ["C", 0.0, 0.6667, 0.5286], ["C", 0.0, 0.1667, 0.5286], ["Si", 0.1667, 0.5, 0.4874], ["Si", 0.3333, 0.8333, 0.4874], ["Si", 0.1667, 1.0, 0.4874], ["Si", 0.3333, 0.3333, 0.4874], ["Si", 0.5, 0.6667, 0.4874], ["Si", 0.5, 0.1667, 0.4874], ["Si", 0.6667, 0.5, 0.4874], ["Si", 0.8333, 0.8333, 0.4874], ["Si", 0.6667, 1.0, 0.4874], ["Si", 0.8333, 0.3333, 0.4874], ["Si", 0.0, 0.6667, 0.4874], ["Si", 0.0, 0.1667, 0.4874], ["C", 0.1667, 0.6667, 0.4736], ["C", 0.3333, 0.0, 0.4736], ["C", 0.1667, 0.1667, 0.4736], ["C", 0.3333, 0.5, 0.4736], ["C", 0.5, 0.8333, 0.4736], ["C", 0.5, 0.3333, 0.4736], ["C", 0.6667, 0.6667, 0.4736], ["C", 0.8333, 0.0, 0.4736], ["C", 0.6667, 0.1667, 0.4736], ["C", 0.8333, 0.5, 0.4736], ["C", 0.0, 0.8333, 0.4736], ["C", 0.0, 0.3333, 0.4736], ["Si", 0.1667, 0.6667, 0.4325], ["Si", 0.3333, 0.0, 0.4325], ["Si", 0.1667, 0.1667, 0.4325], ["Si", 0.3333, 0.5, 0.4325], ["Si", 0.5, 0.8333, 0.4325], ["Si", 0.5, 0.3333, 0.4325], ["Si", 0.6667, 0.6667, 0.4325], ["Si", 0.8333, 0.0, 0.4325], ["Si", 0.6667, 0.1667, 0.4325], ["Si", 0.8333, 0.5, 0.4325], ["Si", 0.0, 0.8333, 0.4325], ["Si", 0.0, 0.3333, 0.4325], ["C", 1.0, 0.5, 0.4189], ["C", 0.1667, 0.8333, 0.4189], ["C", 0.0, 0.0, 0.4189], ["C", 0.1667, 0.3333, 0.4189], ["C", 0.3333, 0.6667, 0.4189], ["C", 0.3333, 0.1667, 0.4189], ["C", 0.5, 0.5, 0.4189], ["C", 0.6667, 0.8333, 0.4189], ["C", 0.5, 1.0, 0.4189], ["C", 0.6667, 0.3333, 0.4189], ["C", 0.8333, 0.6667, 0.4189], ["C", 0.8333, 0.1667, 0.4189], ["Si", 1.0, 0.5, 0.3776], ["Si", 0.1667, 0.8333, 0.3776], ["Si", 0.0, 0.0, 0.3776], ["Si", 0.1667, 0.3333, 0.3776], ["Si", 0.3333, 0.6667, 0.3776], ["Si", 0.3333, 0.1667, 0.3776], ["Si", 0.5, 0.5, 0.3776], ["Si", 0.6667, 0.8333, 0.3776], ["Si", 0.5, 1.0, 0.3776], ["Si", 0.6667, 0.3333, 0.3776], ["Si", 0.8333, 0.6667, 0.3776], ["Si", 0.8333, 0.1667, 0.3776], ["C", 0.1667, 0.6667, 0.3639], ["C", 0.3333, 0.0, 0.3639], ["C", 0.1667, 0.1667, 0.3639], ["C", 0.3333, 0.5, 0.3639], ["C", 0.5, 0.8333, 0.3639], ["C", 0.5, 0.3333, 0.3639], ["C", 0.6667, 0.6667, 0.3639], ["C", 0.8333, 0.0, 0.3639], ["C", 0.6667, 0.1667, 0.3639], ["C", 0.8333, 0.5, 0.3639], ["C", 0.0, 0.8333, 0.3639], ["C", 0.0, 0.3333, 0.3639], ["H", 0.1667, 0.6667, 0.3406], ["H", 0.3333, 0.0, 0.3406], ["H", 0.1667, 0.1667, 0.3406], ["H", 0.3333, 0.5, 0.3406], ["H", 0.5, 0.8333, 0.3406], ["H", 0.5, 0.3333, 0.3406], ["H", 0.6667, 0.6667, 0.3406], ["H", 0.8333, 0.0, 0.3406], ["H", 0.6667, 0.1667, 0.3406], ["H", 0.8333, 0.5, 0.3406], ["H", 0.0, 0.8333, 0.3406], ["H", 0.0, 0.3333, 0.3406], ["Si", 0.0045, 0.5002, 0.9982], ["Si", 0.1659, 0.8315, 0.0048], ["Si", 0.0065, 0.0026, 0.9994], ["Si", 0.1681, 0.3339, 0.9992], ["Si", 0.3377, 0.6774, 0.9996], ["Si", 0.3322, 0.1649, 0.0003], ["Si", 0.4964, 0.5005, 0.999], ["Si", 0.6724, 0.8355, 0.9988], ["Si", 0.5096, 0.0043, 0.9998], ["Si", 0.6664, 0.3358, 0.9987], ["Si", 0.8349, 0.6642, 0.997], ["Si", 0.8356, 0.1701, 0.9992], ["C", 0.167, 0.6656, 0.0146], ["C", 0.3374, 0.9998, 0.0138], ["C", 0.1692, 0.168, 0.0142], ["C", 0.3338, 0.5053, 0.0132], ["C", 0.507, 0.8376, 0.0137], ["C", 0.4989, 0.3343, 0.0132], ["C", 0.6686, 0.6659, 0.0122], ["C", 0.8374, 0.0027, 0.013], ["C", 0.67, 0.1712, 0.0138], ["C", 0.8365, 0.5009, 0.0123], ["C", 0.9981, 0.8318, 0.0135], ["C", 0.0017, 0.3346, 0.0133], ["Si", 0.1663, 0.6657, 0.0554], ["Si", 0.3341, 0.9999, 0.0553], ["Si", 0.1669, 0.1673, 0.0548], ["Si", 0.3335, 0.501, 0.0543], ["Si", 0.5017, 0.834, 0.0546], ["Si", 0.4998, 0.3338, 0.0544], ["Si", 0.667, 0.6663, 0.0539], ["Si", 0.834, 0.0007, 0.0543], ["Si", 0.6676, 0.1677, 0.0546], ["Si", 0.8339, 0.5001, 0.0539], ["Si", 0.9989, 0.8325, 0.0549], ["Si", 0.0, 0.3335, 0.0543], ["C", 0.1667, 0.5, 0.0685], ["C", 0.3333, 0.8333, 0.0685], ["C", 0.1667, 1.0, 0.0685], ["C", 0.3333, 0.3333, 0.0685], ["C", 0.5, 0.6667, 0.0685], ["C", 0.5, 0.1667, 0.0685], ["C", 0.6667, 0.5, 0.0685], ["C", 0.8333, 0.8333, 0.0685], ["C", 0.6667, 1.0, 0.0685], ["C", 0.8333, 0.3333, 0.0685], ["C", 0.0, 0.6667, 0.0685], ["C", 0.0, 0.1667, 0.0685], ["Si", 0.1667, 0.5, 0.1097], ["Si", 0.3333, 0.8333, 0.1097], ["Si", 0.1667, 1.0, 0.1097], ["Si", 0.3333, 0.3333, 0.1097], ["Si", 0.5, 0.6667, 0.1097], ["Si", 0.5, 0.1667, 0.1097], ["Si", 0.6667, 0.5, 0.1097], ["Si", 0.8333, 0.8333, 0.1097], ["Si", 0.6667, 1.0, 0.1097], ["Si", 0.8333, 0.3333, 0.1097], ["Si", 0.0, 0.6667, 0.1097], ["Si", 0.0, 0.1667, 0.1097], ["C", 0.1667, 0.6667, 0.1235], ["C", 0.3333, 0.0, 0.1235], ["C", 0.1667, 0.1667, 0.1235], ["C", 0.3333, 0.5, 0.1235], ["C", 0.5, 0.8333, 0.1235], ["C", 0.5, 0.3333, 0.1235], ["C", 0.6667, 0.6667, 0.1235], ["C", 0.8333, 0.0, 0.1235], ["C", 0.6667, 0.1667, 0.1235], ["C", 0.8333, 0.5, 0.1235], ["C", 0.0, 0.8333, 0.1235], ["C", 0.0, 0.3333, 0.1235], ["Si", 0.1667, 0.6667, 0.1646], ["Si", 0.3333, 0.0, 0.1646], ["Si", 0.1667, 0.1667, 0.1646], ["Si", 0.3333, 0.5, 0.1646], ["Si", 0.5, 0.8333, 0.1646], ["Si", 0.5, 0.3333, 0.1646], ["Si", 0.6667, 0.6667, 0.1646], ["Si", 0.8333, 0.0, 0.1646], ["Si", 0.6667, 0.1667, 0.1646], ["Si", 0.8333, 0.5, 0.1646], ["Si", 0.0, 0.8333, 0.1646], ["Si", 0.0, 0.3333, 0.1646], ["C", 1.0, 0.5, 0.1782], ["C", 0.1667, 0.8333, 0.1782], ["C", 0.0, 0.0, 0.1782], ["C", 0.1667, 0.3333, 0.1782], ["C", 0.3333, 0.6667, 0.1782], ["C", 0.3333, 0.1667, 0.1782], ["C", 0.5, 0.5, 0.1782], ["C", 0.6667, 0.8333, 0.1782], ["C", 0.5, 1.0, 0.1782], ["C", 0.6667, 0.3333, 0.1782], ["C", 0.8333, 0.6667, 0.1782], ["C", 0.8333, 0.1667, 0.1782], ["Si", 1.0, 0.5, 0.2194], ["Si", 0.1667, 0.8333, 0.2194], ["Si", 0.0, 0.0, 0.2194], ["Si", 0.1667, 0.3333, 0.2194], ["Si", 0.3333, 0.6667, 0.2194], ["Si", 0.3333, 0.1667, 0.2194], ["Si", 0.5, 0.5, 0.2194], ["Si", 0.6667, 0.8333, 0.2194], ["Si", 0.5, 1.0, 0.2194], ["Si", 0.6667, 0.3333, 0.2194], ["Si", 0.8333, 0.6667, 0.2194], ["Si", 0.8333, 0.1667, 0.2194], ["C", 0.1667, 0.6667, 0.2332], ["C", 0.3333, 0.0, 0.2332], ["C", 0.1667, 0.1667, 0.2332], ["C", 0.3333, 0.5, 0.2332], ["C", 0.5, 0.8333, 0.2332], ["C", 0.5, 0.3333, 0.2332], ["C", 0.6667, 0.6667, 0.2332], ["C", 0.8333, 0.0, 0.2332], ["C", 0.6667, 0.1667, 0.2332], ["C", 0.8333, 0.5, 0.2332], ["C", 0.0, 0.8333, 0.2332], ["C", 0.0, 0.3333, 0.2332], ["H", 0.1667, 0.6667, 0.2565], ["H", 0.3333, 0.0, 0.2565], ["H", 0.1667, 0.1667, 0.2565], ["H", 0.3333, 0.5, 0.2565], ["H", 0.5, 0.8333, 0.2565], ["H", 0.5, 0.3333, 0.2565], ["H", 0.6667, 0.6667, 0.2565], ["H", 0.8333, 0.0, 0.2565], ["H", 0.6667, 0.1667, 0.2565], ["H", 0.8333, 0.5, 0.2565], ["H", 0.0, 0.8333, 0.2565], ["H", 0.0, 0.3333, 0.2565], ["O", 0.1747, 0.6849, 0.8181], ["O", 0.7114, 0.7989, 0.7882], ["Y", 0.1663, 0.6017, 0.6687], ["O", 0.0165, 0.9979, 0.9646], ["Y", 0.3279, 0.3039, 0.7987], ["O", 0.4036, 0.1504, 0.8171], ["O", 0.6592, 0.3366, 0.9636], ["O", 0.3448, 0.84, 0.6721], ["O", 0.1186, 0.0424, 0.6875], ["O", 0.9329, 0.6427, 0.8767], ["O", 0.8208, 0.988, 0.8489], ["Y", 0.0589, 0.6682, 0.7395], ["O", 0.4669, 0.6566, 0.8401], ["O", 0.4413, 0.1239, 0.9127], ["Y", 0.7456, 0.7811, 0.7439], ["Y", 0.4398, 0.9552, 0.745], ["O", 0.1517, 0.8542, 0.6346], ["Y", 0.5445, 0.326, 0.7259], ["O", 0.8172, 0.6689, 0.6337], ["Y", 0.0242, 0.4292, 0.803], ["O", 0.331, 0.2991, 0.7485], ["O", 0.7291, 0.0532, 0.9042], ["Y", 0.958, 0.8194, 0.6662], ["O", 0.0592, 0.3359, 0.8441], ["O", 0.4249, 0.3967, 0.8483], ["O", 0.3627, 0.193, 0.6329], ["Y", 0.0355, 0.1873, 0.6649], ["O", 0.6517, 0.9507, 0.7304], ["O", 0.0239, 0.3768, 0.6848], ["Y", 0.4139, 0.0827, 0.8649], ["O", 0.8154, 0.4404, 0.8157], ["Si", 0.5387, 0.554, 0.8342], ["Y", 0.3798, 0.7192, 0.8003], ["Y", 0.63, 0.1861, 0.8039], ["O", 0.1965, 0.8959, 0.7569], ["O", 0.2603, 0.3369, 0.9074], ["Y", 0.8277, 0.2384, 0.7386], ["Y", 0.8952, 0.0098, 0.7988], ["O", 0.4721, 0.6521, 0.9057], ["Y", 0.1993, 0.933, 0.8069], ["O", 0.8466, 0.1798, 0.633], ["Y", 0.4174, 0.309, 0.9309], ["O", 0.5484, 0.5734, 0.7251], ["O", 0.1576, 0.5434, 0.8955], ["Y", 0.2643, 0.4497, 0.8697], ["O", 0.3238, 0.143, 0.9652], ["O", 0.8604, 0.6596, 0.7538], ["O", 0.8271, 0.167, 0.9636], ["Si", 0.5037, 0.3473, 0.6443], ["O", 0.8436, 0.1952, 0.7902], ["O", 0.334, 0.7053, 0.9651], ["O", 0.2591, 0.4729, 0.7898], ["Y", 0.8509, 0.2007, 0.8674], ["Y", 0.7331, 0.4438, 0.8679], ["Y", 0.1555, 0.0687, 0.7399], ["O", 0.1381, 0.0975, 0.791], ["O", 0.7417, 0.3387, 0.7071], ["Y", 0.3015, 0.9379, 0.9447], ["O", 0.1432, 0.7813, 0.9176], ["O", 0.1711, 0.3331, 0.9645], ["O", 0.5017, 0.9969, 0.6321], ["Y", 0.6506, 0.6537, 0.9311], ["O", 0.0526, 0.7071, 0.6929], ["O", 0.8033, 0.8375, 0.9039], ["Y", 0.8213, 0.3225, 0.6656], ["O", 0.8166, 0.112, 0.6891], ["Y", 0.252, 0.5208, 0.9359], ["O", 0.175, 0.3409, 0.6328], ["Y", 0.6726, 0.1915, 0.932], ["O", 0.9895, 0.5024, 0.6338], ["O", 0.4998, 0.4879, 0.6311], ["O", 0.5642, 0.8486, 0.6794], ["Y", 0.7979, 0.6295, 0.7997], ["Si", 0.4748, 0.8476, 0.6496], ["O", 0.5141, 0.0117, 0.9644], ["O", 0.9625, 0.8357, 0.8161], ["O", 0.6456, 0.338, 0.6323], ["Y", 0.3117, 0.5058, 0.7391], ["O", 0.932, 0.0087, 0.7477], ["Y", 0.1737, 0.7276, 0.8709], ["O", 0.3483, 0.6904, 0.6322], ["Y", 0.9264, 0.842, 0.8634], ["O", 0.3225, 0.5528, 0.6917], ["O", 0.4837, 0.497, 0.9632], ["O", 0.8381, 0.6608, 0.9612], ["Y", 0.5323, 0.611, 0.6796], ["O", 0.3255, 0.7126, 0.7509], ["O", 0.3921, 0.0961, 0.7139], ["O", 0.7013, 0.6309, 0.8478], ["Y", 0.9409, 0.5776, 0.9263], ["O", 0.6302, 0.4619, 0.9086], ["O", 0.5029, 0.3693, 0.6783], ["Y", 0.3062, 0.0181, 0.6711], ["O", 0.6173, 0.8277, 0.6314], ["O", 0.0247, 0.5101, 0.9628], ["Si", 0.711, 0.9464, 0.6979], ["O", 0.6534, 0.2033, 0.8533], ["O", 0.613, 0.2072, 0.7568], ["Y", 0.5956, 0.8422, 0.8778], ["O", 0.6846, 0.8377, 0.9631], ["O", 0.4664, 0.9496, 0.7921], ["O", 0.4158, 0.8825, 0.8677], ["O", 0.9874, 0.0008, 0.6337], ["O", 0.1756, 0.9373, 0.8577], ["O", 0.7792, 0.8365, 0.6938], ["Y", 0.863, 0.01, 0.9375], ["O", 0.5523, 0.5091, 0.8007], ["O", 0.831, 0.359, 0.901], ["O", 0.014, 0.4489, 0.7529]]}, "structure_after_r2scan": {"lattice_angstrom": [[9.228, 5.328, 0.0], [-9.228, 5.328, 0.0], [0.0, 0.0, 45.898]], "sites_fractional": [["Si", 0.9979, 0.4998, 0.5984], ["Si", 0.1616, 0.8358, 0.5991], ["Si", 0.9945, 0.997, 0.5983], ["Si", 0.1663, 0.3352, 0.5982], ["Si", 0.3341, 0.6699, 0.5959], ["Si", 0.3324, 0.1676, 0.5958], ["Si", 0.4993, 0.5025, 0.5951], ["Si", 0.6588, 0.8338, 0.597], ["Si", 0.4999, 0.0007, 0.5963], ["Si", 0.6664, 0.3345, 0.5952], ["Si", 0.8287, 0.6667, 0.5986], ["Si", 0.837, 0.1682, 0.5981], ["C", 0.1648, 0.6687, 0.5849], ["C", 0.3319, 0.0007, 0.5843], ["C", 0.1646, 0.166, 0.5844], ["C", 0.3326, 0.5017, 0.5835], ["C", 0.4968, 0.8356, 0.5818], ["C", 0.4989, 0.3343, 0.5824], ["C", 0.6647, 0.6689, 0.5836], ["C", 0.8299, 0.999, 0.584], ["C", 0.6675, 0.1678, 0.5841], ["C", 0.8321, 0.5012, 0.5839], ["C", 0.9963, 0.8322, 0.584], ["C", 0.0006, 0.3353, 0.5836], ["Si", 0.1659, 0.667, 0.5429], ["Si", 0.3325, 0.9994, 0.5425], ["Si", 0.1657, 0.1661, 0.5427], ["Si", 0.3328, 0.5002, 0.5422], ["Si", 0.4995, 0.8338, 0.5415], ["Si", 0.4998, 0.3334, 0.5415], ["Si", 0.6668, 0.6676, 0.5423], ["Si", 0.8328, 0.9996, 0.5427], ["Si", 0.6673, 0.1667, 0.5424], ["Si", 0.8336, 0.5004, 0.5425], ["Si", 0.9991, 0.8328, 0.5428], ["Si", 0.0002, 0.3336, 0.5427], ["C", 0.1667, 0.5, 0.5286], ["C", 0.3333, 0.8333, 0.5286], ["C", 0.1667, 1.0, 0.5286], ["C", 0.3333, 0.3333, 0.5286], ["C", 0.5, 0.6667, 0.5286], ["C", 0.5, 0.1667, 0.5286], ["C", 0.6667, 0.5, 0.5286], ["C", 0.8333, 0.8333, 0.5286], ["C", 0.6667, 1.0, 0.5286], ["C", 0.8333, 0.3333, 0.5286], ["C", 0.0, 0.6667, 0.5286], ["C", 0.0, 0.1667, 0.5286], ["Si", 0.1667, 0.5, 0.4874], ["Si", 0.3333, 0.8333, 0.4874], ["Si", 0.1667, 1.0, 0.4874], ["Si", 0.3333, 0.3333, 0.4874], ["Si", 0.5, 0.6667, 0.4874], ["Si", 0.5, 0.1667, 0.4874], ["Si", 0.6667, 0.5, 0.4874], ["Si", 0.8333, 0.8333, 0.4874], ["Si", 0.6667, 1.0, 0.4874], ["Si", 0.8333, 0.3333, 0.4874], ["Si", 0.0, 0.6667, 0.4874], ["Si", 0.0, 0.1667, 0.4874], ["C", 0.1667, 0.6667, 0.4736], ["C", 0.3333, 0.0, 0.4736], ["C", 0.1667, 0.1667, 0.4736], ["C", 0.3333, 0.5, 0.4736], ["C", 0.5, 0.8333, 0.4736], ["C", 0.5, 0.3333, 0.4736], ["C", 0.6667, 0.6667, 0.4736], ["C", 0.8333, 0.0, 0.4736], ["C", 0.6667, 0.1667, 0.4736], ["C", 0.8333, 0.5, 0.4736], ["C", 0.0, 0.8333, 0.4736], ["C", 0.0, 0.3333, 0.4736], ["Si", 0.1667, 0.6667, 0.4325], ["Si", 0.3333, 0.0, 0.4325], ["Si", 0.1667, 0.1667, 0.4325], ["Si", 0.3333, 0.5, 0.4325], ["Si", 0.5, 0.8333, 0.4325], ["Si", 0.5, 0.3333, 0.4325], ["Si", 0.6667, 0.6667, 0.4325], ["Si", 0.8333, 0.0, 0.4325], ["Si", 0.6667, 0.1667, 0.4325], ["Si", 0.8333, 0.5, 0.4325], ["Si", 0.0, 0.8333, 0.4325], ["Si", 0.0, 0.3333, 0.4325], ["C", 1.0, 0.5, 0.4189], ["C", 0.1667, 0.8333, 0.4189], ["C", 0.0, 0.0, 0.4189], ["C", 0.1667, 0.3333, 0.4189], ["C", 0.3333, 0.6667, 0.4189], ["C", 0.3333, 0.1667, 0.4189], ["C", 0.5, 0.5, 0.4189], ["C", 0.6667, 0.8333, 0.4189], ["C", 0.5, 1.0, 0.4189], ["C", 0.6667, 0.3333, 0.4189], ["C", 0.8333, 0.6667, 0.4189], ["C", 0.8333, 0.1667, 0.4189], ["Si", 1.0, 0.5, 0.3776], ["Si", 0.1667, 0.8333, 0.3776], ["Si", 0.0, 0.0, 0.3776], ["Si", 0.1667, 0.3333, 0.3776], ["Si", 0.3333, 0.6667, 0.3776], ["Si", 0.3333, 0.1667, 0.3776], ["Si", 0.5, 0.5, 0.3776], ["Si", 0.6667, 0.8333, 0.3776], ["Si", 0.5, 1.0, 0.3776], ["Si", 0.6667, 0.3333, 0.3776], ["Si", 0.8333, 0.6667, 0.3776], ["Si", 0.8333, 0.1667, 0.3776], ["C", 0.1667, 0.6667, 0.3639], ["C", 0.3333, 0.0, 0.3639], ["C", 0.1667, 0.1667, 0.3639], ["C", 0.3333, 0.5, 0.3639], ["C", 0.5, 0.8333, 0.3639], ["C", 0.5, 0.3333, 0.3639], ["C", 0.6667, 0.6667, 0.3639], ["C", 0.8333, 0.0, 0.3639], ["C", 0.6667, 0.1667, 0.3639], ["C", 0.8333, 0.5, 0.3639], ["C", 0.0, 0.8333, 0.3639], ["C", 0.0, 0.3333, 0.3639], ["H", 0.1667, 0.6667, 0.3406], ["H", 0.3333, 0.0, 0.3406], ["H", 0.1667, 0.1667, 0.3406], ["H", 0.3333, 0.5, 0.3406], ["H", 0.5, 0.8333, 0.3406], ["H", 0.5, 0.3333, 0.3406], ["H", 0.6667, 0.6667, 0.3406], ["H", 0.8333, 0.0, 0.3406], ["H", 0.6667, 0.1667, 0.3406], ["H", 0.8333, 0.5, 0.3406], ["H", 0.0, 0.8333, 0.3406], ["H", 0.0, 0.3333, 0.3406], ["Si", 0.0012, 0.4958, 0.9984], ["Si", 0.1648, 0.8286, 0.0094], ["Si", 0.0071, 0.0006, 0.9998], ["Si", 0.167, 0.332, 0.999], ["Si", 0.3376, 0.6739, 0.9995], ["Si", 0.3314, 0.1635, 0.9998], ["Si", 0.4965, 0.498, 0.999], ["Si", 0.673, 0.8331, 0.9988], ["Si", 0.5099, 0.0002, 0.9997], ["Si", 0.6659, 0.3321, 0.9986], ["Si", 0.8344, 0.6605, 0.9977], ["Si", 0.8358, 0.1665, 0.9994], ["C", 0.1664, 0.663, 0.0143], ["C", 0.336, 0.9967, 0.0132], ["C", 0.1694, 0.1666, 0.014], ["C", 0.3336, 0.5026, 0.013], ["C", 0.5067, 0.8345, 0.0135], ["C", 0.4987, 0.3315, 0.0128], ["C", 0.6684, 0.6636, 0.0122], ["C", 0.8377, 0.9999, 0.0131], ["C", 0.6693, 0.1679, 0.0136], ["C", 0.8348, 0.4974, 0.0126], ["C", 0.9979, 0.8293, 0.0139], ["C", 0.001, 0.3319, 0.0134], ["Si", 0.1661, 0.6647, 0.0558], ["Si", 0.3344, 1.0, 0.0556], ["Si", 0.1671, 0.1676, 0.0546], ["Si", 0.3337, 0.5006, 0.0541], ["Si", 0.5022, 0.8335, 0.0545], ["Si", 0.4996, 0.3336, 0.0542], ["Si", 0.6666, 0.6655, 0.0539], ["Si", 0.8342, 0.0005, 0.0543], ["Si", 0.6678, 0.167, 0.0545], ["Si", 0.8329, 0.4988, 0.054], ["Si", 0.9982, 0.8321, 0.0556], ["Si", 0.9995, 0.3327, 0.0543], ["C", 0.1667, 0.5, 0.0685], ["C", 0.3333, 0.8333, 0.0685], ["C", 0.1667, 1.0, 0.0685], ["C", 0.3333, 0.3333, 0.0685], ["C", 0.5, 0.6667, 0.0685], ["C", 0.5, 0.1667, 0.0685], ["C", 0.6667, 0.5, 0.0685], ["C", 0.8333, 0.8333, 0.0685], ["C", 0.6667, 1.0, 0.0685], ["C", 0.8333, 0.3333, 0.0685], ["C", 0.0, 0.6667, 0.0685], ["C", 0.0, 0.1667, 0.0685], ["Si", 0.1667, 0.5, 0.1097], ["Si", 0.3333, 0.8333, 0.1097], ["Si", 0.1667, 1.0, 0.1097], ["Si", 0.3333, 0.3333, 0.1097], ["Si", 0.5, 0.6667, 0.1097], ["Si", 0.5, 0.1667, 0.1097], ["Si", 0.6667, 0.5, 0.1097], ["Si", 0.8333, 0.8333, 0.1097], ["Si", 0.6667, 1.0, 0.1097], ["Si", 0.8333, 0.3333, 0.1097], ["Si", 0.0, 0.6667, 0.1097], ["Si", 0.0, 0.1667, 0.1097], ["C", 0.1667, 0.6667, 0.1235], ["C", 0.3333, 0.0, 0.1235], ["C", 0.1667, 0.1667, 0.1235], ["C", 0.3333, 0.5, 0.1235], ["C", 0.5, 0.8333, 0.1235], ["C", 0.5, 0.3333, 0.1235], ["C", 0.6667, 0.6667, 0.1235], ["C", 0.8333, 0.0, 0.1235], ["C", 0.6667, 0.1667, 0.1235], ["C", 0.8333, 0.5, 0.1235], ["C", 0.0, 0.8333, 0.1235], ["C", 0.0, 0.3333, 0.1235], ["Si", 0.1667, 0.6667, 0.1646], ["Si", 0.3333, 0.0, 0.1646], ["Si", 0.1667, 0.1667, 0.1646], ["Si", 0.3333, 0.5, 0.1646], ["Si", 0.5, 0.8333, 0.1646], ["Si", 0.5, 0.3333, 0.1646], ["Si", 0.6667, 0.6667, 0.1646], ["Si", 0.8333, 0.0, 0.1646], ["Si", 0.6667, 0.1667, 0.1646], ["Si", 0.8333, 0.5, 0.1646], ["Si", 0.0, 0.8333, 0.1646], ["Si", 0.0, 0.3333, 0.1646], ["C", 1.0, 0.5, 0.1782], ["C", 0.1667, 0.8333, 0.1782], ["C", 0.0, 0.0, 0.1782], ["C", 0.1667, 0.3333, 0.1782], ["C", 0.3333, 0.6667, 0.1782], ["C", 0.3333, 0.1667, 0.1782], ["C", 0.5, 0.5, 0.1782], ["C", 0.6667, 0.8333, 0.1782], ["C", 0.5, 1.0, 0.1782], ["C", 0.6667, 0.3333, 0.1782], ["C", 0.8333, 0.6667, 0.1782], ["C", 0.8333, 0.1667, 0.1782], ["Si", 1.0, 0.5, 0.2194], ["Si", 0.1667, 0.8333, 0.2194], ["Si", 0.0, 0.0, 0.2194], ["Si", 0.1667, 0.3333, 0.2194], ["Si", 0.3333, 0.6667, 0.2194], ["Si", 0.3333, 0.1667, 0.2194], ["Si", 0.5, 0.5, 0.2194], ["Si", 0.6667, 0.8333, 0.2194], ["Si", 0.5, 1.0, 0.2194], ["Si", 0.6667, 0.3333, 0.2194], ["Si", 0.8333, 0.6667, 0.2194], ["Si", 0.8333, 0.1667, 0.2194], ["C", 0.1667, 0.6667, 0.2332], ["C", 0.3333, 0.0, 0.2332], ["C", 0.1667, 0.1667, 0.2332], ["C", 0.3333, 0.5, 0.2332], ["C", 0.5, 0.8333, 0.2332], ["C", 0.5, 0.3333, 0.2332], ["C", 0.6667, 0.6667, 0.2332], ["C", 0.8333, 0.0, 0.2332], ["C", 0.6667, 0.1667, 0.2332], ["C", 0.8333, 0.5, 0.2332], ["C", 0.0, 0.8333, 0.2332], ["C", 0.0, 0.3333, 0.2332], ["H", 0.1667, 0.6667, 0.2565], ["H", 0.3333, 0.0, 0.2565], ["H", 0.1667, 0.1667, 0.2565], ["H", 0.3333, 0.5, 0.2565], ["H", 0.5, 0.8333, 0.2565], ["H", 0.5, 0.3333, 0.2565], ["H", 0.6667, 0.6667, 0.2565], ["H", 0.8333, 0.0, 0.2565], ["H", 0.6667, 0.1667, 0.2565], ["H", 0.8333, 0.5, 0.2565], ["H", 0.0, 0.8333, 0.2565], ["H", 0.0, 0.3333, 0.2565], ["O", 0.1829, 0.6677, 0.8187], ["O", 0.719, 0.7832, 0.7882], ["Y", 0.1726, 0.588, 0.6684], ["O", 0.0195, 0.9902, 0.9652], ["Y", 0.3354, 0.2863, 0.7982], ["O", 0.4107, 0.1329, 0.8167], ["O", 0.6576, 0.3289, 0.9632], ["O", 0.3479, 0.829, 0.673], ["O", 0.125, 0.03, 0.6875], ["O", 0.9422, 0.6316, 0.8765], ["O", 0.8257, 0.9725, 0.849], ["Y", 0.0598, 0.6485, 0.7386], ["O", 0.4727, 0.6378, 0.8404], ["O", 0.45, 0.1167, 0.9122], ["Y", 0.7525, 0.7637, 0.7439], ["Y", 0.4451, 0.9366, 0.7446], ["O", 0.1568, 0.8507, 0.6346], ["Y", 0.5495, 0.3107, 0.7257], ["O", 0.8177, 0.6635, 0.6338], ["Y", 0.0318, 0.4119, 0.8028], ["O", 0.3373, 0.2825, 0.7486], ["O", 0.7334, 0.042, 0.9042], ["Y", 0.965, 0.8096, 0.6658], ["O", 0.0653, 0.3144, 0.8439], ["O", 0.4372, 0.3798, 0.8491], ["O", 0.3632, 0.1884, 0.633], ["Y", 0.038, 0.1771, 0.6647], ["O", 0.6604, 0.9362, 0.7312], ["O", 0.0273, 0.3663, 0.6853], ["Y", 0.4211, 0.0711, 0.8642], ["O", 0.8257, 0.4261, 0.8165], ["Si", 0.5468, 0.5372, 0.8345], ["Y", 0.3869, 0.7015, 0.8001], ["Y", 0.6359, 0.1674, 0.8033], ["O", 0.2019, 0.8744, 0.7565], ["O", 0.278, 0.331, 0.9077], ["Y", 0.8331, 0.2251, 0.738], ["Y", 0.9044, 0.9937, 0.7982], ["O", 0.4857, 0.6487, 0.9065], ["Y", 0.2068, 0.9145, 0.8065], ["O", 0.8474, 0.1742, 0.6334], ["Y", 0.4391, 0.3087, 0.9311], ["O", 0.5547, 0.5579, 0.7251], ["O", 0.1737, 0.532, 0.8941], ["Y", 0.2703, 0.4314, 0.8689], ["O", 0.3266, 0.1399, 0.9646], ["O", 0.8653, 0.641, 0.7541], ["O", 0.8288, 0.1595, 0.9637], ["Si", 0.5058, 0.3407, 0.6443], ["O", 0.8511, 0.1786, 0.7898], ["O", 0.3306, 0.698, 0.9649], ["O", 0.2652, 0.4545, 0.79], ["Y", 0.8562, 0.186, 0.8671], ["Y", 0.7441, 0.4319, 0.8675], ["Y", 0.1651, 0.0506, 0.7394], ["O", 0.1476, 0.079, 0.7906], ["O", 0.7465, 0.3257, 0.7071], ["Y", 0.3083, 0.9391, 0.9427], ["O", 0.1466, 0.768, 0.9187], ["O", 0.1684, 0.3313, 0.9642], ["O", 0.5, 0.99, 0.6329], ["Y", 0.6615, 0.6533, 0.932], ["O", 0.0514, 0.6881, 0.6923], ["O", 0.8172, 0.8321, 0.9044], ["Y", 0.8282, 0.3199, 0.6652], ["O", 0.8245, 0.0995, 0.6901], ["Y", 0.2684, 0.5171, 0.9352], ["O", 0.1739, 0.3391, 0.6332], ["Y", 0.681, 0.1837, 0.9321], ["O", 0.9923, 0.4982, 0.634], ["O", 0.5017, 0.4824, 0.6317], ["O", 0.5684, 0.8414, 0.68], ["Y", 0.8061, 0.6133, 0.8001], ["Si", 0.4791, 0.8404, 0.65], ["O", 0.5138, 0.0061, 0.9642], ["O", 0.9704, 0.82, 0.8162], ["O", 0.6476, 0.3323, 0.6323], ["Y", 0.3202, 0.49, 0.739], ["O", 0.9412, 0.9867, 0.748], ["Y", 0.1807, 0.7143, 0.8714], ["O", 0.3517, 0.6852, 0.6322], ["Y", 0.9353, 0.8307, 0.8634], ["O", 0.3294, 0.5409, 0.6918], ["O", 0.4855, 0.4942, 0.9629], ["O", 0.8413, 0.6578, 0.9621], ["Y", 0.5405, 0.6026, 0.6797], ["O", 0.3381, 0.696, 0.7514], ["O", 0.3953, 0.0802, 0.7141], ["O", 0.7099, 0.617, 0.8478], ["Y", 0.9354, 0.5688, 0.9268], ["O", 0.6554, 0.4642, 0.9098], ["O", 0.508, 0.3579, 0.6784], ["Y", 0.3142, 0.01, 0.6703], ["O", 0.6195, 0.8244, 0.6317], ["O", 0.0165, 0.5038, 0.9633], ["Si", 0.7169, 0.9335, 0.6984], ["O", 0.6598, 0.1887, 0.8529], ["O", 0.6182, 0.1906, 0.7565], ["Y", 0.6036, 0.8311, 0.8772], ["O", 0.6891, 0.8357, 0.9632], ["O", 0.471, 0.9322, 0.792], ["O", 0.4232, 0.8713, 0.8684], ["O", 0.9889, 0.994, 0.6337], ["O", 0.1839, 0.9244, 0.8577], ["O", 0.7806, 0.8202, 0.6937], ["Y", 0.8706, 0.0058, 0.9376], ["O", 0.5606, 0.4924, 0.801], ["O", 0.84, 0.3472, 0.9006], ["O", 0.0195, 0.4334, 0.7533]]}, "definitions": "The barrier for holes is the channel's valence edge less the insulator's, and that for electrons is the insulator's conduction edge less the channel's. By our own rule, the glass's valence edge passes over one filled level for every 20 anions, which in oxides usually puts it 0.2 to 0.7 eV under the highest, and with nitrogen can put it further. Its conduction edge passes over up to as many empty levels that are spread over fewer than ten atoms.", "run_times": ["r²SCAN and HSE06 on the channel's crystal (8 atoms): 8 s on 16 vCPUs (Intel Xeon).", "melt, quench and vibrations of the glass with PET-MAD, 6 runs (102 atoms): 940 to 2,115 s each on 4 vCPUs (AMD EPYC, Intel Xeon).", "r²SCAN relaxation of the glass in the DFT code, 6 runs (102 atoms): 167 to 469 s each on 16 vCPUs (AMD EPYC, Intel Xeon).", "levels of the glass in the DFT code, once with HSE06 and twice with dielectric-dependent PBE0, 6 runs (102 atoms): 212 to 444 s each on 16 vCPUs (AMD EPYC, Intel Xeon).", "melt and quench of the insulator on the channel with PET-MAD, 10 runs (277 atoms): 770 to 5,447 s each on 16 vCPUs (AMD EPYC, Intel Xeon).", "r²SCAN relaxation of the stack in the DFT code, 10 runs (373 atoms): 178 to 652 s each on 16 vCPUs (AMD EPYC, Intel Xeon)."]}